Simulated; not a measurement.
{"material": "amorphous Nb₆₁Ge₂₅Ga₁₄ oxide", "family": "optical oxide films and glasses", "design": {"base": "Nb", "second": "Ga", "second_percent": 14, "third": "Ge", "third_percent": 25, "fourth": null, "fourth_percent": 0}, "nominal_atomic_percent": {"Ga": 4.33, "Ge": 7.73, "Nb": 18.86, "O": 69.09}, "method": "One cell of this glass, which learned potentials quenched from the melt and DFT then relaxed. One cell's values scatter about the glass's. Springs kept the hot anions from pairing. So fast a quench leaves more disorder than a real glass has, and the composition may really crystallise or unmix. VASP then calculated the cells in r²SCAN+rVV10 at one k-point, without spin. A cell counts as relaxed if no force is over 0.15 eV/Å. A learned potential proposes how the ions follow a strain or a field, and directions in which it slides are pinned. That can leave one cell's modulus a fifth too high. The moduli are Voigt's averages, an upper bound. Neighbours are counted within 1.32 times the cation's usual distance to its three nearest anions, and their means are over the cations. The mean bond length averages each kind of bond's median. The formation energy is from the elements' crystals and molecules, whose runs had their own cutoff and k-meshes, with no correction. The electrons' responses are plain r²SCAN's. The spectrum is of independent electrons on a finer mesh, with the empty bands raised by HSE06's shift. Tauc's line is fitted where α is 30,000 to 200,000 per cm, and no gap is given where it ends well below the cells' lowest transitions. The index is at 633 nm, from ε∞ in a finite field, with that spectrum's dispersion.", "check_against_measurements": {"summary": "Against measurements on dense films and bulk glasses of oxides and oxynitrides, this method's mean error, and its root-mean-square error in a change, were: density 1% low and 5% (45 cases); Young's modulus 18% low and 21% (29 cases); index 1% high and 3% (34 cases); dielectric constant κ 3% low and 37% (76 cases); Tauc gap 13% low and 23% (31 cases, and 1 with no value). Over amorphous materials of all sorts, they were 1% high and 2% for 50 bond lengths, and 1% high and 13% for 53 coordination numbers. No formation energy or thermal conductivity was compared.", "properties": {"density": {"bar": "met", "least_change_taken_as_resolved": "12%"}, "Young's modulus": {"bar": "missed, with an error in a change of 21% (23% among films), against a bar of 11% and 64% for predicting no change", "least_change_taken_as_resolved": "26%"}, "refractive index": {"bar": "missed, with an error in a change of 4.1% among films, against a bar of 3.5% and 19% for predicting no change", "least_change_taken_as_resolved": "7%"}, "dielectric constant κ": {"bar": "missed, with an error in a change of 37% (45% among films), against a bar of 15% and 90% for predicting no change", "least_change_taken_as_resolved": "57%"}, "Tauc gap": {"bar": "missed, with an error in a change of 23%, against a bar of 9% and 39% for predicting no change", "least_change_taken_as_resolved": "26%"}, "mean bond length": {"bar": "missed, with an error in a change of 2.7% among films, against a bar of 2% and 22% for predicting no change", "least_change_taken_as_resolved": "4%"}, "mean coordination number": {"bar": "missed, with an error in a change of 13% (15% among films), against a bar of 10% and 69% for predicting no change", "least_change_taken_as_resolved": "17%"}}}, "atoms_in_the_cell": {"Ga": 4, "Ge": 8, "Nb": 18, "O": 67}, "density_g_per_cm3": 4.147, "youngs_modulus_gpa": 60.401, "mean_coordination": 5.033, "mean_bond_length_angstrom": 1.901, "formation_energy_ev_per_atom": -2.451, "static_dielectric_constant": 13.446, "refractive_index": 1.964, "tauc_gap_ev": 4.191, "bulk_modulus_gpa": 38.652, "shear_modulus_gpa": 24.364, "electronic_dielectric_constant": 3.694, "hse06_gap_between_levels_at_gamma_ev": 4.184, "failures": [], "structure_from_the_learned_potential": {"cubic_cell_side_angstrom": 11.297, "positions_angstrom": {"Ga": [[2.466, 9.052, 5.654], [10.668, 6.117, 8.877], [5.264, 10.325, 9.373], [9.659, 8.385, 3.861]], "Ge": [[4.151, 6.281, 6.836], [6.422, 4.259, 6.097], [5.36, 0.336, 1.219], [2.171, 7.515, 8.636], [10.016, 1.904, 7.251], [0.638, 10.791, 1.246], [2.307, 9.882, 9.762], [10.847, 4.172, 11.169]], "Nb": [[2.959, 1.603, 2.716], [1.814, 1.074, 6.088], [7.673, 7.773, 9.693], [1.272, 7.558, 2.499], [2.242, 1.883, 11.023], [4.737, 6.944, 10.349], [2.682, 4.886, 1.414], [5.732, 3.48, 2.666], [8.716, 5.278, 2.18], [7.331, 7.716, 6.107], [6.751, 8.448, 1.674], [5.571, 1.134, 6.746], [5.496, 10.145, 4.18], [1.907, 4.563, 4.681], [9.844, 1.334, 10.568], [10.017, 0.187, 4.547], [8.828, 10.927, 1.736], [9.685, 5.202, 5.777]], "O": [[1.86, 8.323, 4.115], [2.046, 3.455, 3.023], [1.674, 10.544, 6.319], [0.345, 1.676, 10.304], [9.751, 2.845, 0.358], [3.573, 0.746, 0.96], [5.755, 8.542, 9.327], [1.566, 6.415, 0.934], [5.28, 7.874, 0.644], [9.395, 7.118, 9.726], [0.43, 1.542, 7.362], [9.195, 4.757, 3.864], [10.405, 10.904, 0.26], [8.823, 7.156, 4.957], [0.185, 5.158, 5.017], [3.721, 1.257, 6.673], [8.262, 0.654, 0.257], [3.046, 5.704, 5.607], [10.404, 4.443, 9.537], [9.747, 3.528, 6.611], [4.597, 4.831, 2.219], [7.109, 9.292, 5.223], [3.075, 8.212, 10.15], [3.55, 10.587, 8.829], [10.165, 5.352, 0.99], [2.336, 5.889, 3.108], [3.11, 2.058, 9.564], [0.151, 1.232, 4.804], [3.289, 3.044, 0.975], [5.007, 4.715, 6.954], [6.127, 0.014, 8.066], [1.325, 9.189, 1.515], [8.631, 9.088, 2.488], [2.842, 7.819, 6.979], [7.776, 8.819, 11.223], [7.688, 5.454, 6.364], [6.776, 10.504, 2.004], [7.907, 8.23, 7.775], [1.231, 1.097, 1.722], [1.165, 6.178, 8.924], [6.135, 0.438, 5.134], [3.835, 5.62, 11.239], [10.193, 9.693, 5.006], [4.17, 9.713, 5.281], [6.447, 4.038, 4.359], [7.466, 4.067, 1.737], [7.617, 6.797, 2.075], [10.666, 10.72, 2.635], [3.842, 6.389, 8.598], [5.68, 8.47, 3.213], [6.025, 1.929, 1.549], [6.566, 6.279, 10.076], [4.569, 11.184, 2.873], [8.677, 0.766, 3.22], [9.174, 0.833, 6.152], [2.446, 0.723, 4.232], [5.642, 10.804, 11.047], [5.514, 7.24, 6.219], [6.654, 2.681, 6.838], [10.792, 7.301, 2.909], [1.715, 10.992, 10.949], [10.214, 6.314, 7.108], [1.233, 3.837, 0.231], [4.42, 2.468, 3.6], [2.045, 3.072, 5.704], [9.246, 1.588, 8.797], [1.125, 8.999, 8.82]]}}, "structure_relaxed_by_dft": {"cubic_cell_side_angstrom": 11.301, "positions_angstrom": {"Ga": [[2.437, 9.046, 5.654], [10.666, 6.102, 8.879], [5.253, 10.318, 9.352], [9.675, 8.401, 3.867]], "Ge": [[4.158, 6.293, 6.84], [6.437, 4.27, 6.112], [5.374, 0.33, 1.213], [2.181, 7.493, 8.656], [10.012, 1.932, 7.262], [0.646, 10.792, 1.262], [2.298, 9.868, 9.772], [10.85, 4.15, 11.168]], "Nb": [[2.996, 1.586, 2.706], [1.823, 1.087, 6.093], [7.673, 7.773, 9.69], [1.251, 7.544, 2.49], [2.225, 1.872, 11.026], [4.752, 6.938, 10.356], [2.681, 4.877, 1.413], [5.745, 3.486, 2.677], [8.737, 5.292, 2.184], [7.345, 7.72, 6.113], [6.75, 8.457, 1.662], [5.59, 1.135, 6.731], [5.495, 10.134, 4.177], [1.924, 4.571, 4.668], [9.836, 1.33, 10.579], [10.008, 0.2, 4.574], [8.851, 10.937, 1.753], [9.714, 5.233, 5.77]], "O": [[1.795, 8.324, 4.121], [2.057, 3.478, 3.016], [1.673, 10.559, 6.322], [0.331, 1.679, 10.303], [9.768, 2.827, 0.397], [3.576, 0.733, 0.948], [5.748, 8.527, 9.324], [1.535, 6.397, 0.923], [5.261, 7.895, 0.648], [9.374, 7.082, 9.744], [0.427, 1.567, 7.359], [9.2, 4.762, 3.87], [10.406, 10.912, 0.274], [8.845, 7.16, 4.963], [0.204, 5.196, 5.009], [3.743, 1.27, 6.659], [8.262, 0.661, 0.278], [3.094, 5.694, 5.578], [10.404, 4.411, 9.529], [9.751, 3.557, 6.608], [4.593, 4.826, 2.231], [7.117, 9.287, 5.199], [3.074, 8.212, 10.174], [3.531, 10.579, 8.819], [10.18, 5.344, 0.984], [2.339, 5.91, 3.094], [3.104, 2.046, 9.573], [0.157, 1.223, 4.81], [3.292, 3.021, 0.987], [5.025, 4.728, 6.984], [6.128, 11.298, 8.043], [1.331, 9.184, 1.511], [8.617, 9.115, 2.509], [2.843, 7.804, 6.98], [7.771, 8.832, 11.22], [7.696, 5.481, 6.367], [6.77, 10.512, 1.997], [7.92, 8.238, 7.781], [1.237, 1.099, 1.734], [1.167, 6.151, 8.933], [6.142, 0.427, 5.116], [3.836, 5.616, 11.258], [10.196, 9.708, 5.028], [4.153, 9.695, 5.259], [6.451, 4.049, 4.369], [7.471, 4.092, 1.748], [7.645, 6.823, 2.053], [10.672, 10.712, 2.643], [3.842, 6.387, 8.616], [5.677, 8.463, 3.208], [6.019, 1.933, 1.564], [6.563, 6.271, 10.079], [4.562, 11.201, 2.875], [8.681, 0.776, 3.237], [9.164, 0.854, 6.165], [2.46, 0.734, 4.238], [5.641, 10.819, 11.026], [5.527, 7.258, 6.238], [6.679, 2.681, 6.833], [10.763, 7.29, 2.878], [1.699, 10.991, 10.954], [10.228, 6.349, 7.11], [1.237, 3.822, 0.235], [4.416, 2.49, 3.618], [2.029, 3.082, 5.696], [9.242, 1.613, 8.808], [1.12, 8.978, 8.821]]}}, "run_times": ["melt and quench on the learned potential PET-MAD-S 1.6 (with VASP's single points, to correct its pressure), 6 runs (97 to 104 atoms): 6,763 to 8,861 s each on 4 vCPUs (AMD EPYC).", "r²SCAN+rVV10 relaxation in VASP, 6 runs (97 to 104 atoms): 615 to 2,993 s each on 16 vCPUs (AMD EPYC).", "r²SCAN response to a field in VASP, 4 runs (97 to 104 atoms): 2,530 to 6,513 s each on 16 vCPUs (AMD EPYC, Intel Xeon).", "r²SCAN+rVV10 force constants in VASP, 4 runs (97 to 104 atoms): 837 to 2,164 s each on 16 vCPUs (AMD EPYC, Intel Xeon).", "r²SCAN+rVV10 elastic constants in VASP, 6 runs (97 to 104 atoms): 2,265 to 4,432 s each on 16 vCPUs (AMD EPYC, Intel Xeon).", "HSE06 levels in VASP, 4 runs (97 to 104 atoms): 294 to 443 s each on 16 vCPUs (AMD EPYC, Intel Xeon).", "r²SCAN optical spectrum in VASP, 4 runs (97 to 104 atoms): 956 to 1,664 s each on 16 vCPUs (AMD EPYC, Intel Xeon).", "r²SCAN response to a field in VASP (again, by damped steps, as the Born charges had missed their sum rule), 3 runs (97 to 104 atoms): 2,854 to 9,408 s each on 16 vCPUs (AMD EPYC, Intel Xeon)."]}